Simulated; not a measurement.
{"series": "Responses to fields and strains: Al0.67Sc0.33N with n B on cation sites, in a cell of 48 formula units, as a film at -3% strain", "what_changes": "the number n", "about": "These values are gathered from the members' own records, and the series may have further members that aren't given here. A pair of members is compared in the methods that have both. The methods disagree on it if two put it in opposite orders, each by more than any stated margin, and it's otherwise too close to tell if one is within that margin. Signs are counted likewise. A percentage is null where the mean size is within the margin. Agreement between methods doesn't show that they're right.", "quantities": [{"quantity": "the wurtzite phase's static permittivity along c", "methods_and_checks": ["DFT, for one domain at 0 K, from structures that the learned potential PET-MAD proposed. Each functional has its own relaxations. Against measurements, the static permittivity of stress-free cells in r²SCAN+rVV10 had errors of −35 to +15% (9 values) in AlN and its alloys."], "members": [{"member": "n = 0 (Al32Sc16N48)", "r²SCAN+rVV10": 11.16, "r²SCAN": 11.19, "PBEsol": 11.88, "LDA": 11.69}, {"member": "n = 4 (Al28Sc16B4N48)", "r²SCAN+rVV10": 13.64, "r²SCAN": 13.47, "PBEsol": 14.77, "LDA": 15.04}, {"member": "n = 8 (Al24Sc16B8N48)", "r²SCAN+rVV10": 15.5, "r²SCAN": 15.85, "PBEsol": 16.63, "LDA": 15.8}], "agreement": {"margin": 0.05, "all methods": {"on_each_member's_sign": {"agree": 3, "disagree": 0}, "on_each_pair's_order": {"agree": 3, "disagree": 0}}, "r²SCAN against r²SCAN+rVV10": {"on_each_member's_sign": {"agree": 3, "disagree": 0}, "on_each_pair's_order": {"agree": 3, "disagree": 0}, "mean_difference": 0.07, "mean_absolute_difference_as_percent_of_the_mean_size": 1.4, "mean_absolute_difference_in_changes_between_members_as_percent_of_their_mean_size": 12.0}, "PBEsol against r²SCAN+rVV10": {"on_each_member's_sign": {"agree": 3, "disagree": 0}, "on_each_pair's_order": {"agree": 3, "disagree": 0}, "mean_difference": 0.993, "mean_absolute_difference_as_percent_of_the_mean_size": 7.4, "mean_absolute_difference_in_changes_between_members_as_percent_of_their_mean_size": 9.4}, "LDA against r²SCAN+rVV10": {"on_each_member's_sign": {"agree": 3, "disagree": 0}, "on_each_pair's_order": {"agree": 3, "disagree": 0}, "mean_difference": 0.743, "mean_absolute_difference_as_percent_of_the_mean_size": 5.5, "mean_absolute_difference_in_changes_between_members_as_percent_of_their_mean_size": 25.3}}}, {"quantity": "the wurtzite phase's e33, in C/m²", "methods_and_checks": ["DFT, for one domain at 0 K, from structures that the learned potential PET-MAD proposed. Each functional has its own relaxations. Against measurements, the constants e of stress-free cells in r²SCAN+rVV10 had errors of −13 to +24% (14 values) in AlN and its alloys."], "members": [{"member": "n = 0 (Al32Sc16N48)", "r²SCAN+rVV10": 1.49, "r²SCAN": 1.41, "PBEsol": 1.56, "LDA": 1.68}, {"member": "n = 4 (Al28Sc16B4N48)", "r²SCAN+rVV10": 1.46, "r²SCAN": 1.49, "PBEsol": 1.53, "LDA": 1.47}, {"member": "n = 8 (Al24Sc16B8N48)", "r²SCAN+rVV10": 1.37, "r²SCAN": 1.17, "PBEsol": 1.48, "LDA": 1.72}], "agreement": {"margin": 0.015, "all methods": {"on_each_member's_sign": {"agree": 3, "disagree": 0}, "on_each_pair's_order": {"agree": 0, "disagree": 3}}, "r²SCAN against r²SCAN+rVV10": {"on_each_member's_sign": {"agree": 3, "disagree": 0}, "on_each_pair's_order": {"agree": 2, "disagree": 1}, "mean_difference": -0.0833, "mean_absolute_difference_as_percent_of_the_mean_size": 7.2, "mean_absolute_difference_in_changes_between_members_as_percent_of_their_mean_size": 191.7}, "PBEsol against r²SCAN+rVV10": {"on_each_member's_sign": {"agree": 3, "disagree": 0}, "on_each_pair's_order": {"agree": 3, "disagree": 0}, "mean_difference": 0.0833, "mean_absolute_difference_as_percent_of_the_mean_size": 5.8, "mean_absolute_difference_in_changes_between_members_as_percent_of_their_mean_size": 33.3}, "LDA against r²SCAN+rVV10": {"on_each_member's_sign": {"agree": 3, "disagree": 0}, "on_each_pair's_order": {"agree": 1, "disagree": 2}, "mean_difference": 0.183, "mean_absolute_difference_as_percent_of_the_mean_size": 12.7, "mean_absolute_difference_in_changes_between_members_as_percent_of_their_mean_size": 283.3}}}, {"quantity": "the wurtzite phase's d33 with its plane clamped, in pm/V", "methods_and_checks": ["DFT, for one domain at 0 K, from structures that the learned potential PET-MAD proposed. Each functional has its own relaxations. Against measurements, the constants d of stress-free cells in r²SCAN+rVV10 had errors of −22 to +28% (9 values) in AlN and its alloys."], "members": [{"member": "n = 0 (Al32Sc16N48)", "r²SCAN+rVV10": 5.08, "r²SCAN": 4.77, "PBEsol": 5.77, "LDA": 6.07}, {"member": "n = 4 (Al28Sc16B4N48)", "r²SCAN+rVV10": 5.81, "r²SCAN": 5.91, "PBEsol": 6.72, "LDA": 6.38}, {"member": "n = 8 (Al24Sc16B8N48)", "r²SCAN+rVV10": 5.17, "r²SCAN": 4.49, "PBEsol": 6.05, "LDA": 6.71}], "agreement": {"margin": 0.05, "all methods": {"on_each_member's_sign": {"agree": 3, "disagree": 0}, "on_each_pair's_order": {"agree": 1, "disagree": 2}}, "r²SCAN against r²SCAN+rVV10": {"on_each_member's_sign": {"agree": 3, "disagree": 0}, "on_each_pair's_order": {"agree": 2, "disagree": 1}, "mean_difference": -0.297, "mean_absolute_difference_as_percent_of_the_mean_size": 6.8, "mean_absolute_difference_in_changes_between_members_as_percent_of_their_mean_size": 106.8}, "PBEsol against r²SCAN+rVV10": {"on_each_member's_sign": {"agree": 3, "disagree": 0}, "on_each_pair's_order": {"agree": 3, "disagree": 0}, "mean_difference": 0.827, "mean_absolute_difference_as_percent_of_the_mean_size": 15.4, "mean_absolute_difference_in_changes_between_members_as_percent_of_their_mean_size": 30.1}, "LDA against r²SCAN+rVV10": {"on_each_member's_sign": {"agree": 3, "disagree": 0}, "on_each_pair's_order": {"agree": 2, "disagree": 1}, "mean_difference": 1.03, "mean_absolute_difference_as_percent_of_the_mean_size": 19.3, "mean_absolute_difference_in_changes_between_members_as_percent_of_their_mean_size": 132.9}}}, {"quantity": "the wurtzite phase's thickness coupling kt², in %", "methods_and_checks": ["DFT, for one domain at 0 K, from structures that the learned potential PET-MAD proposed. Each functional has its own relaxations. Against measurements, the coupling of stress-free cells in r²SCAN+rVV10 had errors of −4 to +94% (7 values) in AlN and its alloys."], "members": [{"member": "n = 0 (Al32Sc16N48)", "r²SCAN+rVV10": 7.1, "r²SCAN": 6.4, "PBEsol": 7.9, "LDA": 9.0}, {"member": "n = 4 (Al28Sc16B4N48)", "r²SCAN+rVV10": 6.6, "r²SCAN": 6.9, "PBEsol": 7.3, "LDA": 6.6}, {"member": "n = 8 (Al24Sc16B8N48)", "r²SCAN+rVV10": 4.9, "r²SCAN": 3.6, "PBEsol": 5.7, "LDA": 7.6}], "agreement": {"margin": 0.15, "all methods": {"on_each_member's_sign": {"agree": 3, "disagree": 0}, "on_each_pair's_order": {"agree": 1, "disagree": 2}}, "r²SCAN against r²SCAN+rVV10": {"on_each_member's_sign": {"agree": 3, "disagree": 0}, "on_each_pair's_order": {"agree": 2, "disagree": 1}, "mean_difference": -0.567, "mean_absolute_difference_as_percent_of_the_mean_size": 12.4, "mean_absolute_difference_in_changes_between_members_as_percent_of_their_mean_size": 72.7}, "PBEsol against r²SCAN+rVV10": {"on_each_member's_sign": {"agree": 3, "disagree": 0}, "on_each_pair's_order": {"agree": 3, "disagree": 0}, "mean_difference": 0.767, "mean_absolute_difference_as_percent_of_the_mean_size": 12.4, "mean_absolute_difference_in_changes_between_members_as_percent_of_their_mean_size": 4.5}, "LDA against r²SCAN+rVV10": {"on_each_member's_sign": {"agree": 3, "disagree": 0}, "on_each_pair's_order": {"agree": 2, "disagree": 1}, "mean_difference": 1.53, "mean_absolute_difference_as_percent_of_the_mean_size": 24.7, "mean_absolute_difference_in_changes_between_members_as_percent_of_their_mean_size": 122.7}}}, {"quantity": "the wurtzite phase's C33, in GPa", "methods_and_checks": ["DFT, for one domain at 0 K, from structures that the learned potential PET-MAD proposed. Each functional has its own relaxations. Against measurements, the stiffness of stress-free cells in r²SCAN+rVV10 had errors of −16 to +14% (19 values) in AlN and its alloys."], "members": [{"member": "n = 0 (Al32Sc16N48)", "r²SCAN+rVV10": 294.0, "r²SCAN": 296.0, "PBEsol": 271.0, "LDA": 277.0}, {"member": "n = 4 (Al28Sc16B4N48)", "r²SCAN+rVV10": 252.0, "r²SCAN": 252.0, "PBEsol": 228.0, "LDA": 231.0}, {"member": "n = 8 (Al24Sc16B8N48)", "r²SCAN+rVV10": 264.0, "r²SCAN": 260.0, "PBEsol": 245.0, "LDA": 257.0}], "agreement": {"margin": 1.5, "all methods": {"on_each_member's_sign": {"agree": 3, "disagree": 0}, "on_each_pair's_order": {"agree": 3, "disagree": 0}}, "r²SCAN against r²SCAN+rVV10": {"on_each_member's_sign": {"agree": 3, "disagree": 0}, "on_each_pair's_order": {"agree": 3, "disagree": 0}, "mean_difference": -0.667, "mean_absolute_difference_as_percent_of_the_mean_size": 0.7, "mean_absolute_difference_in_changes_between_members_as_percent_of_their_mean_size": 14.3}, "PBEsol against r²SCAN+rVV10": {"on_each_member's_sign": {"agree": 3, "disagree": 0}, "on_each_pair's_order": {"agree": 3, "disagree": 0}, "mean_difference": -22.0, "mean_absolute_difference_as_percent_of_the_mean_size": 8.1, "mean_absolute_difference_in_changes_between_members_as_percent_of_their_mean_size": 11.9}, "LDA against r²SCAN+rVV10": {"on_each_member's_sign": {"agree": 3, "disagree": 0}, "on_each_pair's_order": {"agree": 3, "disagree": 0}, "mean_difference": -15.0, "mean_absolute_difference_as_percent_of_the_mean_size": 5.6, "mean_absolute_difference_in_changes_between_members_as_percent_of_their_mean_size": 33.3}}}]}